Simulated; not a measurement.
{"formula": "Sc7Sb", "space_group": "Fm-3m", "property": "Bader charges", "method": {"name": "r²SCAN, with Bader's analysis of the density", "program": "our DFT code", "known_error": "In our tests on over 100 crystals, our DFT code's and VASP's mean charges of an element differed by 0.01 e in the median, and by about 0.3 e at most, in perchlorates, where our DFT code's match a calculation with all the electrons."}, "notes": ["A Bader charge is not an oxidation state: in a salt it's usually smaller, and in an alloy it also counts how the atoms share the space.", "Our own script averages the atoms' charges, and gives any maximum of the density on a bond between two like atoms of a non-metal or metalloid to those atoms.", "Electrons between the atoms, as in an electride, count as an atom's unless the density has a maximum there.", "The values leave out spin–orbit coupling.", "The remaining notes are on the crystal's structure and ground state.", "r²SCAN can give a metal moments that are too large, or that the real one lacks, and can choose the wrong order."], "caution": "Some of these results are doubtful; see the notes after them.", "values": {"mean_charges_e": {"Sc": null, "Sb": -2.25}, "mean_basin_volumes_Å3": {"Sc": 19.8, "Sb": 41.5}, "electrons_outside_the_atoms_per_formula_unit": null}, "structure": {"cell": {"a": 9.15}, "sites": [["Sc", "4a", 0, 0, 0], ["Sc", "24d", 0, 0.25, 0.25], ["Sb", "4b", 0.5, 0.5, 0.5]], "relaxed_in": "r²SCAN", "starting_structure": "a calculated one from the Alexandria database"}, "ground_state": {"method": "r²SCAN", "program": "our DFT code", "energy_above_hull_meV_per_atom": 126, "magnetic_order": "ferromagnetic", "kind_of_order_is_decided_in_this_method": false}, "notes_on_the_results": {"notes": ["The density has maxima away from the nuclei, whose 1.44 electrons per formula unit belong to no atom.", "Some are so faint that a small change of the density could remove them. Sc has +0.53 e with them and about +0.32 without, so its charge is not settled.", "The basins leave out 6% of the cell, where the density is under 0.001 electrons per bohr³ or belongs to no atom.", "The remaining notes are on the crystal's structure and ground state.", "The magnetic order is undecided, since the lowest states are too close to rank with confidence."]}, "run_times": {"this_property": ["Our DFT code, r²SCAN single point with Bader charges (8 atoms, 8×8×8 k-mesh, spin-polarised): 56 s on 4 vCPUs (AMD EPYC)."]}}